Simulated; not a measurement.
{"fragment": "CH3C(CH3)CHC(CH3)CH3", "formula": "C7H13", "face": "Ru(10-15)", "about": "Part of a network of reactions for the thermal atomic layer deposition of Ru on itself. The slab was cut from the crystal at rev-vdW-DF2's lattice (a = 2.711, c = 4.276 Å), and is 7.2 Å thick, with its lowest 50% of atoms held. It has narrow (0001) terraces, between steps of both close-packed sorts. In rev-vdW-DF2's tests of this slab with Cl, CO and an adatom, a finer k-mesh than the energies' moved an energy of adsorption by up to 0.01 eV (0.6%), a wider cell (where the site was the same) by 0.01 eV (0.6%), and more held layers by 0.13 eV (7.0%), where the percentages are of those energies' mean size.", "method": "Plane-wave PAW DFT. rev-vdW-DF2 made the structures and vibrations, from starts that learned potentials proposed, and r²SCAN+rVV10, optB88-vdW and RPBE are single points on those structures. optB88-vdW is close kin to rev-vdW-DF2, so their agreement shows little, and RPBE has no dispersion, so it binds large fragments too weakly. A star marks what is adsorbed. Each fragment is alone in its cell on a clean face, where a film that grows is crowded and rough. Energies are electronic, with no zero-point energy unless they say so. The slab is Ru80, with its lowest 40 atoms held, in a cell of 1.35 nm² by 25 Å, with a dipole correction. Its k-mesh is 2×2 shifted for structures and 3×3 for energies, which are extrapolated from a Gaussian smearing of 0.2 eV. Each energy had a search for lower electronic states. rev-vdW-DF2's also tested for a magnet, and the other methods have spin only where it found one. Free molecules and solids were relaxed in rev-vdW-DF2 too, in cells and meshes of their own, and each method has one cutoff for them and the slab. Atoms count as bonded within 1.22 times the sum of their covalent radii plus 0.1 Å, and hollows of different stacking aren't told apart. Wavenumbers are with the slab held still, so by the reduced mass the stretch of a bond to one of its atoms is too low, by up to about half where that atom is much the lighter.", "search": "The learned potential PET-MAD relaxed 112 starts, which were made by docking it at random sites. It then tried 96 changes to the lowest. Another learned potential relaxed 144 more starts. DFT relaxed 5 of the proposed structures.", "known_errors": ["Against 9 binding energies of H, O and small molecules on Ru, Rh and Ir, derived from measurements, the mean absolute error was 0.33 eV (29% of the mean size) in rev-vdW-DF2, 0.49 (43%) in r²SCAN+rVV10, 0.33 (29%) in optB88-vdW and 0.29 (25%) in RPBE. In rev-vdW-DF2, all of them were too strong. RPBE's error is mostly that of NH₃ and two alkanes, which it binds too weakly or not at all. In rev-vdW-DF2, 7 differences between them of over 0.2 eV (0.61 on average) were 25% off, and 100% had the right sign. So rev-vdW-DF2 missed our pass mark (0.2 eV and 25%, with differences under 50% off and 85% right in sign). Trends between faces are barely tested. No measured case had a halogen, a precursor or a large ligand, or was on Mo or a compound.", "A random 75 early fragments were searched again, about three times as hard and from another seed. In rev-vdW-DF2 that found a state over 0.1 eV lower (3% of a mean formation energy) in 6 of them, by at most 0.8 eV. The larger ones among them had had about 50 to 65 starts on PET-MAD, where later ones have 112."], "first_starts_that_became_something_else_on_PET-MAD": {"cyclo[C(CH3)2C(CH3)2CH]*": 1}, "formation_energy_eV": {"reaction": "7 CH4(g) → CH3C(CH3)CHC(CH3)CH3* + 7.5 H2(g)", "rev-vdW-DF2": 3.19, "r²SCAN+rVV10": 3.54, "optB88-vdW": 3.14, "RPBE": 5.69, "range": "2.55 eV, 66% of their mean size (0.40 eV without RPBE)", "signs": "agree"}, "in_rev-vdW-DF2": {"bonded": "C to 1 Ru (×2); C to 2 Ru", "bonds_to_the_slab_Å": {"C5–Ru(s)": [2.14], "C10–Ru(s)": [2.4, 2.51], "C12–Ru(s)": [2.14]}, "own_bonds_Å": {"C1–C5": 1.52, "C5–C6": 1.52, "C5–C10": 1.45, "C10–C12": 1.46, "C12–C13": 1.52, "C12–C17": 1.52}, "bader_charge_e": -0.26, "bader_charges_e": {"C1": 0.03, "C5": -0.1, "C6": 0.01, "C10": -0.15, "C12": -0.11, "C13": 0.02, "C17": 0.03}, "work_function_eV": {"clean": 4.87, "with_it": 4.34}, "d_band_centre_of_the_bonded_atoms_when_clean_eV": -1.32, "largest_move_of_a_slab_atom_Å": 0.08, "wavenumbers_cm-1": "29 44 68 146 153 178 189 201 221 239 257 272 298 327 372 413 431 516 573 741 803 876 921 927 945 953 967 1017 1028 1046 1097 1174 1243 1302 1338 1343 1348 1361 1379 1392 1401 1414 1418 1424 1434 1438 1453 2707 2863 2885 2888 2896 2906 2971 2978 2990 3001 3007 3017 3042", "poses_and_their_eV_above_it_on_the_structures_mesh": [["C to 1 Ru (×2); C to 2 Ru", 0.0], ["C to 1 Ru (×2); C to 2 Ru", 0.03], ["C to 1 Ru (×4); H to 1 Ru", 0.04], ["C to 1 Ru (×3); H to 1 Ru (×2); C to 2 Ru (×2)", 0.1], ["C to 1 Ru (×2); C to 2 Ru", 0.2]], "structure_Å": "C1 0.00 0.00 2.63; H2 0.48 -0.98 2.50; H3 0.65 0.74 2.15; H4 -0.04 0.22 3.72; C5 -1.40 -0.04 2.04; C6 -2.16 -1.29 2.46; H7 -3.19 -1.32 2.06; H8 -2.20 -1.38 3.56; H9 -1.63 -2.22 2.12; C10 -2.22 1.14 1.84; H11 -3.29 0.91 1.74; C12 -1.97 2.57 2.04; C13 -3.22 3.35 2.42; H14 -3.10 4.43 2.21; H15 -3.41 3.26 3.51; H16 -4.12 3.01 1.88; C17 -0.74 3.07 2.78; H18 0.20 2.71 2.37; H19 -0.71 4.17 2.74; H20 -0.79 2.78 3.85; Ru(s) -1.44 -0.03 -0.10; Ru(s) -1.71 2.67 -0.08"}, "run_times": ["a search for a fragment's poses with the learned potential PET-MAD (100 atoms): 564 s on 16 vCPUs (AMD EPYC).", "relaxations with a learned potential, and not DFT (100 atoms): 26 s on one shared H100.", "rev-vdW-DF2 relaxation of a slab, 6 runs (80 to 100 atoms): 45 to 474 s each on 16 vCPUs (AMD EPYC, Intel Xeon).", "rev-vdW-DF2 single point on a slab, with a search for lower electronic states, 3 runs (80 to 100 atoms): 31 to 407 s each on 16 vCPUs (AMD EPYC).", "r²SCAN+rVV10 single point on a slab, with a search for lower electronic states, 2 runs (80 to 100 atoms): 170 to 451 s each on 16 vCPUs (AMD EPYC, Intel Xeon).", "optB88-vdW single point on a slab, with a search for lower electronic states, 2 runs (80 to 100 atoms): 45 to 223 s each on 16 vCPUs (AMD EPYC, Intel Xeon).", "RPBE single point on a slab, with a search for lower electronic states, 2 runs (80 to 100 atoms): 39 to 102 s each on 16 vCPUs (AMD EPYC, Intel Xeon).", "rev-vdW-DF2 force constants of an adsorbate by finite differences in the DFT code, 4 runs (100 atoms): 740 to 3,016 s each on 16 vCPUs (AMD EPYC, Intel Xeon)."]}